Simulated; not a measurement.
{"formula": "Na2Nb2(P2O7)3", "space_group": "P6_3/m", "property": "relaxed structure and formation energy", "method": {"name": "r²SCAN", "program": "dft", "known_error": "On oxides and halides in our tests, it missed measured formation enthalpies by 0.07 eV per atom and volumes by 1% on average. Its competing phases and elements may have used any of our builds. Put on one zero, their energies agreed within 0.13 meV per atom in nine of ten, but about one magnetic run in fifty ended in another state."}, "notes": ["A learned potential took the relaxation's first steps, and DFT finished it. No distortion of lower symmetry was looked for, except any that an order of spins or orbitals brings, so the crystal may be unstable against one.", "The hull is built from a list of measured and predicted phases of these elements, in the same method. Most of those were relaxed by a learned potential and then loosely by DFT, which in a few left the potential's cell as it was.", "In our tests the cohesive energies of 22 transition metals missed by 0.4 eV per atom on average, and a compound carries its elements' errors in proportion.", "A label such as Na1 counts that element's sites, in the structure's order.", "The formation energy is relative to bcc Na, bcc Nb, black P (measured enthalpies usually start from red P or else from white P, which lies higher) and O₂ molecules.", "Our list of phases has no other structure of this formula, so none was compared.", "In a wide-gap oxide of Ti, V, Nb, Ta, Mo or W, the gap in r²SCAN is typically 0 to 15% below the measured edge of absorption, by our tests."], "values": {"formation_energy_eV_per_atom": -2.509, "energy_above_hull_meV_per_atom": 0, "cohesive_energy_eV_per_atom": 5.57, "band_gap_eV": 3.27, "gap_is_direct": true, "least_direct_gap_eV": 3.27, "density_g_per_cm3": 2.76, "volume_Å3_per_atom": 14.63, "magnetic_order": "none", "dimensions_of_bonding": 3, "is_polar": false, "nearest_neighbours_Å": {"P–O": 1.47, "Nb–O": 1.96, "Na–O": 2.34}, "neighbours": {"Na1": "6 O at 2.34 Å [NaO₆ trigonal prism]", "Na2": "6 O at 2.37 Å [NaO₆ octahedron, angles 79 to 101°]", "Nb": "6 O (3 at 1.96 and 3 at 1.97 Å) [NbO₆ octahedron, angles 86 to 94°]", "P": "4 O at 1.47 to 1.60 Å", "O1": "2 P at 1.60 Å (132° apart)", "O2": "1 P at 1.47 Å and 2 Na at 2.34 and 2.37 Å", "O3 and O4": "1 P at 1.54 to 1.55 Å and 1 Nb at 1.96 to 1.97 Å (P–O–Nb 153 to 164°)"}, "shortest_distances_of_other_pairs_Å": {"Na–Na": 3.16}, "lowest_mixture_of_other_formulas": [{"formula": "Nb5O2(PO4)7", "space_group": "C2/c", "share_of_atoms": 0.542, "formation_energy_eV_per_atom": -2.613}, {"formula": "NaPO3", "space_group": "P-1", "share_of_atoms": 0.323, "formation_energy_eV_per_atom": -2.407, "structure_is_from": "the Materials Project"}, {"formula": "P2O5", "space_group": "Pnma", "share_of_atoms": 0.136, "formation_energy_eV_per_atom": -2.118, "structure_is_from": "the Materials Project"}], "energy_above_that_mixture_meV_per_atom": -30}, "structure": {"cell": {"a": 9.098, "c": 12.652}, "sites": [["Na", "2a", 0, 0, 0.25], ["Na", "2b", 0, 0, 0], ["Nb", "4f", "1/3", "2/3", 0.0264], ["P", "12i", 0.0223, 0.36, 0.6346], ["O", "6h", 0.4432, 0.3786, 0.25], ["O", "12i", 0.0419, 0.2096, 0.6265], ["O", "12i", 0.1433, 0.5104, 0.5647], ["O", "12i", 0.1612, 0.6771, 0.1134]], "relaxed_in": "r²SCAN", "before_relaxation": {"source": "a calculated one from the Materials Project", "space_group": "P6_3/m", "cell": {"a": 9.222, "c": 12.821}, "sites": [["Na", "2a", 0, 0, 0.25], ["Na", "2b", 0, 0, 0], ["Nb", "4f", "1/3", "2/3", 0.0256], ["P", "12i", 0.0221, 0.3612, 0.6347], ["O", "6h", 0.4428, 0.3805, 0.25], ["O", "12i", 0.0424, 0.2122, 0.6264], ["O", "12i", 0.143, 0.5116, 0.566], ["O", "12i", 0.1603, 0.676, 0.1126]]}}, "notes_on_the_results": {"notes": ["Through its 6 O, each Na shares faces with 2 Na, and corners with 6 P. Through its 6 O, Nb shares corners with 6 P. Through its 4 O, P shares corners with 2 Na, 2 Nb and 1 P (P–O–P 132°).", "The relaxed crystal is itself among the listed phases, one from the Materials Project, and the Materials Project or the COD lists a sample in its space group.", "No moments survive from a start with parallel spins.", "The band gap is direct, at Γ."]}, "run_times": {"relaxation_and_ground_state": ["The learned potential PET-MAD, first guess at the structure, which DFT may not use (62 atoms): 13 s on 4 vCPUs (Intel Xeon).", "r²SCAN single point, 2 runs (62 atoms): 12 s (48 k-points) and 17 s (18 k-points, spin-polarised) on 16 vCPUs (AMD EPYC).", "r²SCAN relaxation (62 atoms, 18 k-points, 7 steps): 25 s on 16 vCPUs (AMD EPYC).", "r²SCAN single point with band energies, 2 runs (62 atoms, 18 k-points): 14 s (bands at 3 k-points) and 33 s (bands at 36 k-points) on 16 vCPUs (AMD EPYC).", "Together these used 28 vCPU-minutes."]}}